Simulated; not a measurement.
{"material": "Fm-3m Al(110) on Cmcm HfTe₅(010)", "family": "joints between two conductors", "design": {"substrate": "HfTe5", "film": "Al", "fit": 1}, "method": "One abrupt interface between two stoichiometric slabs in vacuum, at 0 K, with the film strained to the substrate. Indices are on the axes of each space group's standard setting. Each crystal was relaxed beforehand in r²SCAN+rVV10 in VASP. The learned potential PET-MAD ranked its faces and endings, and with D3 chose the arrangement, and but for magnetic metals and some other magnets set the film's thinning and inner displacements and each slab's far face, which DFT holds as they are. r²SCAN+rVV10 in our DFT code (PAW, 480 eV, dipole correction) relaxed up to 6 Å on each side of the interface, and the same atoms of each slab alone, for up to three pairs of endings. The values are those of the pair with the highest work of separation less the cost of its two cuts, which is the potential's less what the bare slabs gain in DFT.", "check_against_measurements": {"summary": "The works were compared with published values for 30 pairs. The 6 pairs of solid elements, whose values rest on estimated surface energies, were 0.27 J/m² off (root mean square), but the 24 of a metal on a carbide, nitride or boride, mostly measured as liquid drops and then raised by 28% (the median by which the solid metals' calculated surface energies exceed their liquids' measured surface tensions), were 1.3 J/m² too high on average, and their differences hardly beat predicting none (1.15 against 1.26 J/m²). The work functions of 41 faces, nearly all of elements, were 0.31 eV off, and 0.11 eV too low on average. Works between other compounds, and the distance, are unchecked. About a fifth of the library was added after this comparison: most of its magnets, ordered alloys and semimetals, every crystal of over 24 atoms, and those with Pr, Nd or a noble gas.", "properties": {"work of separation": {"bar": "missed, with an error in a change of 1.18 J/m², against a bar of 0.45 and 1.44 for predicting no change", "least_change_taken_as_resolved": "1.45 J/m²"}, "contact potential": {"bar": "missed, with an error in a change of 0.41 eV, against a bar of 0.30 and 0.82 for predicting no change", "least_change_taken_as_resolved": "0.45 eV"}}}, "warnings": ["Nothing tests how far the two crystals would react in time, or whether this interface could be grown. Other faces, endings or oxygen contents can give very different values."], "caution": "Some of these results are doubtful; see the notes after them.", "substrate": {"formula": "HfTe5", "space_group": "Cmcm", "lattice_lengths_A": [3.994, 14.745, 13.71], "face": "(010)", "cells_in_the_ending": 1, "outer_planes_before_relaxing": "Te₂, HfTe at 1.5 Å, Te₂ at 2.1 Å", "on_the_relaxed_bare_face": "each element's outermost atom lies at a depth of 0.0 Å for Te and 1.7 Å for Hf", "bare_work_function_eV": 4.5}, "film": {"formula": "Al", "space_group": "Fm-3m", "lattice_lengths_A": [3.978, 3.978, 3.978], "face": "(110)", "cells_in_the_ending": 1, "outer_planes_before_relaxing": "Al, Al at 1.4 Å, Al at 2.8 Å", "note": "The lattice lengths are the unstrained crystal's, and the bare levels the strained film's.", "bare_work_function_eV": 4.07}, "fit": "10 cells of Al(110) on 2 of HfTe₅(010), with [001] along [100], in 109.5 Å² and 138 atoms; the film is strained by +0.4% and −2.5% in the plane and +1.1% along its normal", "values": {"work_of_separation_J_per_m2": 0.45, "shortest_distance_across_A": 2.69, "contact_potential_eV": -0.43}, "standard_errors": {"contact_potential_eV": 0.11}, "definitions": {"work_of_separation_J_per_m2": "The energy to part the interface into two relaxed slabs, with the film still strained.", "shortest_distance_across_A": "The shortest distance between an atom of the substrate and one of the film.", "contact_potential_eV": "The film's work function less the substrate's, on the bare faces that join.", "standard_errors": "Rough allowances for tied endings, a field in a slab, charge in r²SCAN's bands or a semimetal's gap on the k-mesh. They aren't statistical, and leave out the method's own error."}, "search": ["the learned potential PET-MAD, with D3's dispersion, relaxed 32 placings, and has a work of separation of 0.62 J/m² for this one", "HfTe₅ ends, before relaxing and in one cell of its face, in Te₂, HfTe at 1.5 Å, Te₂ at 2.1 Å"], "other_endings": [], "bonding": "shortest distance across 2.69 Å (Al–Te, the film's atom first); contacts within 1.17 times their covalent radii and 0.7 Å of both atoms' shortest: Al–Te 7.3 per nm² at 2.69–2.85 Å", "structure": {"cell_A": [[7.989, 0.0, 0.0], [0.0, 13.71, 0.0], [0.0, 0.0, 40.32]], "symbols": "Te Te Te Hf Te Te Te Te Hf Te Te Te Te Te Te Hf Te Te Te Te Hf Te Te Te Te Te Te Hf Te Te Te Te Hf Te Te Te Te Te Te Hf Te Te Te Te Hf Te Te Te Al Al Al Al Al Al Al Al Al Al Al Al Al Al Al Al Al Al Al Al Al Al Al Al Al Al Al Al Al Al Al Al Al Al Al Al Al Al Al Al Al Al Al Al Al Al Al Al Al Al Al Al Al Al Al Al Al Al Al Al Al Al Al Al Al Al Al Al Al Al Al Al Al Al Al Al Al Al Al Al Al Al Al Al Al Al Al Al Al Al", "substrate_atoms": 48, "positions_from_the_learned_potential_A": [[1.99, 2.04, 7.07], [1.99, 4.8, 7.06], [3.99, 10.29, 8.4], [3.99, 3.43, 8.75], [1.99, 7.73, 9.09], [1.99, 12.84, 9.09], [3.99, 5.97, 10.29], [3.99, 0.89, 10.29], [2.0, 10.28, 10.6], [1.99, 3.44, 10.94], [0.0, 11.66, 12.28], [0.0, 8.9, 12.28], [3.99, 2.05, 14.39], [3.99, 4.81, 14.39], [1.99, 10.29, 16.02], [2.0, 3.43, 16.03], [7.99, 7.76, 16.52], [7.98, 12.83, 16.53], [2.0, 5.88, 17.6], [2.0, 1.0, 17.61], [7.98, 10.29, 18.2], [7.99, 3.44, 18.3], [1.99, 11.98, 19.66], [1.99, 8.58, 19.66], [5.99, 2.04, 7.07], [5.98, 4.8, 7.06], [7.99, 10.29, 8.4], [7.98, 3.43, 8.75], [5.99, 7.73, 9.09], [5.98, 12.84, 9.09], [7.98, 5.97, 10.29], [7.99, 0.89, 10.29], [5.99, 10.28, 10.6], [5.99, 3.44, 10.94], [3.99, 11.66, 12.28], [3.99, 8.9, 12.28], [7.99, 2.05, 14.39], [7.99, 4.81, 14.39], [5.99, 10.29, 16.02], [5.99, 3.43, 16.04], [3.99, 7.76, 16.52], [3.99, 12.83, 16.53], [5.99, 5.88, 17.6], [5.99, 1.0, 17.62], [3.99, 10.29, 18.2], [3.99, 3.44, 18.3], [5.99, 11.98, 19.66], [5.99, 8.58, 19.66], [5.98, 10.27, 33.26], [7.98, 11.64, 31.92], [1.99, 10.28, 30.44], [7.98, 11.65, 29.06], [5.98, 10.28, 27.61], [7.98, 11.64, 26.18], [5.98, 10.27, 24.78], [7.97, 11.64, 23.29], [5.98, 10.27, 21.87], [1.99, 10.27, 33.26], [3.98, 11.64, 31.92], [5.98, 10.28, 30.44], [3.98, 11.65, 29.06], [1.98, 10.28, 27.61], [3.98, 11.64, 26.18], [1.98, 10.27, 24.78], [3.98, 11.64, 23.29], [1.98, 10.27, 21.87], [5.98, 13.01, 33.26], [7.98, 0.67, 31.92], [1.99, 13.02, 30.44], [7.98, 0.68, 29.06], [5.98, 13.02, 27.61], [7.98, 0.68, 26.19], [5.98, 13.0, 24.82], [7.97, 0.7, 23.35], [5.98, 13.15, 22.05], [1.99, 13.01, 33.26], [3.98, 0.67, 31.92], [5.98, 13.02, 30.44], [3.98, 0.68, 29.06], [1.98, 13.02, 27.61], [3.98, 0.68, 26.19], [1.98, 13.0, 24.82], [3.98, 0.7, 23.35], [1.98, 13.15, 22.05], [5.98, 2.04, 33.26], [7.98, 3.41, 31.92], [1.99, 2.05, 30.44], [7.98, 3.42, 29.06], [5.98, 2.05, 27.61], [7.98, 3.42, 26.18], [5.98, 2.04, 24.8], [7.97, 3.42, 23.36], [5.98, 2.09, 22.0], [1.99, 2.04, 33.26], [3.98, 3.41, 31.92], [5.98, 2.05, 30.44], [3.98, 3.42, 29.06], [1.98, 2.05, 27.61], [3.98, 3.42, 26.18], [1.98, 2.04, 24.8], [3.98, 3.42, 23.36], [1.98, 2.09, 22.0], [5.98, 4.78, 33.26], [7.98, 6.16, 31.92], [1.99, 4.79, 30.44], [7.98, 6.16, 29.06], [5.98, 4.8, 27.61], [7.98, 6.17, 26.19], [5.98, 4.8, 24.8], [7.98, 6.13, 23.34], [5.98, 4.74, 22.0], [1.99, 4.78, 33.26], [3.98, 6.16, 31.92], [5.98, 4.79, 30.44], [3.98, 6.16, 29.06], [1.98, 4.8, 27.61], [3.98, 6.17, 26.19], [1.98, 4.8, 24.8], [3.98, 6.13, 23.34], [1.98, 4.74, 22.0], [5.98, 7.53, 33.26], [7.98, 8.9, 31.92], [1.99, 7.53, 30.44], [7.98, 8.91, 29.06], [5.98, 7.54, 27.61], [7.98, 8.91, 26.18], [5.98, 7.55, 24.82], [7.97, 8.9, 23.29], [5.98, 7.39, 22.04], [1.99, 7.53, 33.26], [3.98, 8.9, 31.92], [5.98, 7.53, 30.44], [3.98, 8.91, 29.06], [1.98, 7.54, 27.61], [3.98, 8.91, 26.18], [1.98, 7.55, 24.82], [3.98, 8.9, 23.29], [1.98, 7.39, 22.04]], "relaxed_positions_A": [[1.99, 2.04, 7.07], [1.99, 4.8, 7.06], [3.99, 10.29, 8.4], [3.99, 3.43, 8.75], [1.99, 7.73, 9.09], [1.99, 12.84, 9.09], [3.99, 5.97, 10.29], [3.99, 0.89, 10.29], [2.0, 10.28, 10.6], [1.99, 3.44, 10.94], [0.0, 11.66, 12.28], [0.0, 8.9, 12.28], [3.99, 2.05, 14.39], [3.99, 4.81, 14.39], [1.99, 10.29, 16.0], [2.0, 3.43, 16.01], [7.99, 7.75, 16.51], [7.99, 12.83, 16.51], [2.0, 5.88, 17.57], [2.0, 0.99, 17.58], [7.99, 10.29, 18.2], [7.99, 3.43, 18.28], [1.99, 11.99, 19.63], [1.99, 8.58, 19.64], [5.99, 2.04, 7.07], [5.98, 4.8, 7.06], [7.99, 10.29, 8.4], [7.98, 3.43, 8.75], [5.99, 7.73, 9.09], [5.98, 12.84, 9.09], [7.98, 5.97, 10.29], [7.99, 0.89, 10.29], [5.99, 10.28, 10.6], [5.99, 3.44, 10.94], [3.99, 11.66, 12.28], [3.99, 8.9, 12.28], [7.99, 2.05, 14.39], [7.99, 4.81, 14.39], [5.99, 10.29, 16.0], [5.99, 3.43, 16.01], [3.99, 7.75, 16.51], [3.99, 12.83, 16.51], [5.99, 5.88, 17.58], [5.99, 0.99, 17.58], [3.99, 10.29, 18.2], [3.99, 3.43, 18.28], [5.99, 11.99, 19.63], [5.99, 8.58, 19.64], [5.98, 10.26, 33.41], [7.98, 11.63, 32.07], [1.98, 10.26, 30.6], [7.97, 11.64, 29.21], [5.98, 10.27, 27.76], [7.98, 11.64, 26.27], [5.98, 10.27, 24.83], [7.98, 11.63, 23.33], [5.98, 10.27, 21.9], [1.99, 10.26, 33.41], [3.98, 11.63, 32.07], [5.98, 10.26, 30.6], [3.98, 11.64, 29.21], [1.98, 10.27, 27.76], [3.98, 11.64, 26.27], [1.98, 10.27, 24.83], [3.98, 11.63, 23.33], [1.99, 10.27, 21.9], [5.98, 13.0, 33.41], [7.98, 0.66, 32.07], [1.98, 13.01, 30.6], [7.97, 0.67, 29.21], [5.98, 13.01, 27.76], [7.98, 0.67, 26.29], [5.98, 13.0, 24.88], [7.98, 0.68, 23.39], [5.98, 13.08, 22.09], [1.99, 13.0, 33.41], [3.98, 0.66, 32.07], [5.98, 13.01, 30.6], [3.98, 0.67, 29.21], [1.98, 13.01, 27.76], [3.98, 0.67, 26.29], [1.98, 13.0, 24.88], [3.98, 0.68, 23.39], [1.98, 13.08, 22.09], [5.98, 2.03, 33.41], [7.98, 3.4, 32.07], [1.98, 2.04, 30.6], [7.97, 3.41, 29.21], [5.98, 2.04, 27.76], [7.98, 3.41, 26.28], [5.98, 2.03, 24.87], [7.98, 3.41, 23.42], [5.98, 2.07, 22.05], [1.99, 2.03, 33.41], [3.98, 3.4, 32.07], [5.98, 2.04, 30.6], [3.98, 3.41, 29.21], [1.98, 2.04, 27.76], [3.98, 3.41, 26.28], [1.98, 2.03, 24.87], [3.98, 3.41, 23.42], [1.98, 2.07, 22.05], [5.98, 4.77, 33.41], [7.98, 6.15, 32.07], [1.98, 4.78, 30.6], [7.97, 6.15, 29.21], [5.98, 4.79, 27.76], [7.98, 6.15, 26.29], [5.98, 4.8, 24.87], [7.98, 6.14, 23.39], [5.98, 4.76, 22.05], [1.99, 4.77, 33.41], [3.98, 6.15, 32.07], [5.98, 4.78, 30.6], [3.98, 6.15, 29.21], [1.98, 4.79, 27.76], [3.98, 6.15, 26.29], [1.98, 4.8, 24.87], [3.98, 6.14, 23.39], [1.98, 4.76, 22.05], [5.98, 7.51, 33.41], [7.98, 8.89, 32.07], [1.98, 7.52, 30.6], [7.97, 8.9, 29.21], [5.98, 7.53, 27.76], [7.98, 8.9, 26.27], [5.98, 7.54, 24.88], [7.98, 8.91, 23.33], [5.98, 7.45, 22.09], [1.99, 7.51, 33.41], [3.98, 8.89, 32.07], [5.98, 7.52, 30.6], [3.98, 8.9, 29.21], [1.98, 7.53, 27.76], [3.98, 8.9, 26.27], [1.98, 7.54, 24.88], [3.98, 8.91, 23.33], [1.98, 7.45, 22.09]], "largest_force_eV_per_A": 0.022}, "notes_on_the_results": {"warnings": ["HfTe₅ has few states at its Fermi level, which its faces, strain or doping can therefore move, and it's calculated without spin–orbit coupling. On this k-mesh its slab shows a gap of 0.22 eV, within which that level is unsure, and the standard errors allow half of it."]}, "run_times": ["structure search with the learned potential PET-MAD and D3 (138 atoms): 176 s on 16 vCPUs (AMD EPYC).", "r²SCAN+rVV10 relaxation of a slab in our DFT code, 3 runs (48 to 138 atoms): 41 to 226 s each on 16 vCPUs (AMD EPYC).", "r²SCAN+rVV10 single point of a slab in our DFT code, 3 runs (48 to 138 atoms): 82 to 457 s each on 16 vCPUs (AMD EPYC, Intel Xeon)."]}